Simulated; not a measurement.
{"formula": "CuGaIBr3", "space_group": "P1", "property": "relaxed structure and formation energy", "method": {"name": "r²SCAN+rVV10", "program": "dft"}, "notes": ["A learned potential took the relaxation's first steps, and DFT finished it. No distortion of lower symmetry was looked for, except any that an order of spins or orbitals brings, so the crystal may be unstable against one.", "The values with spin–orbit coupling rest on a further run, with no atom moved. All the others leave it out.", "The hull is built from a list of measured and predicted phases of these elements, in the same method. Most of those were relaxed by a learned potential and then loosely by DFT, which in a few left the potential's cell as it was.", "In our tests the cohesive energies of 22 transition metals missed by 0.4 eV per atom on average, and a compound carries its elements' errors in proportion.", "A label such as Br1 counts that element's sites, in the structure's order.", "Our list of phases has no other structure of this formula, so none was compared.", "r²SCAN binds monovalent Cu in halides too weakly against divalent Cu and the metal, by 0.3 to 0.5 eV for each Cu atom in our tests against measurement. So it makes the real CuCl, CuBr and CuI unstable, and halides with less Cu too stable.", "r²SCAN+rVV10 puts Cu's and Ag's filled d levels too high, so such a compound's gap is typically 1 to 2 eV too narrow, and can close."], "structure": {"cell": {"a": 5.716, "b": 5.79, "c": 6.689, "alpha": 66.25, "beta": 65.27, "gamma": 90.48}, "sites": [["Cu", "1a", 0, 0, 0], ["Ga", "1a", 0.743, 0.2395, 0.505], ["I", "1a", 0.1403, 0.6149, 0.2464], ["Br", "1a", 0.383, 0.3592, 0.7544], ["Br", "1a", 0.6235, 0.1241, 0.2543], ["Br", "1a", 0.8565, 0.8813, 0.7505]], "relaxed_in": "r²SCAN+rVV10", "before_relaxation": {"source": "a calculated one from the Open Quantum Materials Database", "space_group": "P1", "cell": {"a": 5.95, "b": 6.004, "c": 6.853, "alpha": 65.67, "beta": 64.51, "gamma": 89.9}, "sites": [["Cu", "1a", 0, 0, 0], ["Ga", "1a", 0.7445, 0.2404, 0.5054], ["I", "1a", 0.1283, 0.6155, 0.2471], ["Br", "1a", 0.3807, 0.3475, 0.7559], ["Br", "1a", 0.6369, 0.1282, 0.2538], ["Br", "1a", 0.8557, 0.8911, 0.754]]}}, "values": {"formation_energy_eV_per_atom": -0.674, "energy_above_hull_meV_per_atom": 4, "cohesive_energy_eV_per_atom": 2.85, "band_gap_eV": 2.1, "gap_is_direct": true, "least_direct_gap_eV": 2.1, "density_g_per_cm3": 4.62, "volume_Å3_per_atom": 29.97, "magnetic_order": "none", "formation_energy_with_spin_orbit_eV_per_atom": -0.668, "band_gap_with_spin_orbit_eV": 2.06, "least_direct_gap_with_spin_orbit_eV": 2.06, "dimensions_of_bonding": 3, "is_polar": true, "nearest_neighbours_Å": {"Ga–Br": 2.36, "Cu–Br": 2.45, "Ga–I": 2.54}, "neighbours": {"Cu": "3 Br at 2.45 Å and 1 I at 2.55 Å [CuBr₃I tetrahedron, angles 106 to 114°]", "Ga": "3 Br at 2.36 Å and 1 I at 2.54 Å [GaBr₃I tetrahedron]", "I": "1 Ga at 2.54 Å and 1 Cu at 2.55 Å (Ga–I–Cu 107°)", "Br1": "1 Ga at 2.36 Å and 1 Cu at 2.45 Å (Ga–Br–Cu 109°)", "Br2": "1 Ga at 2.36 Å and 1 Cu at 2.45 Å (Ga–Br–Cu 108°)", "Br3": "1 Ga at 2.36 Å and 1 Cu at 2.45 Å (Ga–Br–Cu 110°)"}, "shortest_distances_of_other_pairs_Å": {"Cu–Ga": 3.89}, "lowest_mixture_of_other_formulas": [{"formula": "CuGaBr4", "space_group": "P-42c", "share_of_atoms": 0.75, "formation_energy_eV_per_atom": -0.753, "structure_is_from": "the Materials Project"}, {"formula": "CuGaI4", "space_group": "I-4", "share_of_atoms": 0.25, "formation_energy_eV_per_atom": -0.452, "structure_is_from": "the Materials Project"}], "energy_above_that_mixture_meV_per_atom": 4}, "notes_on_the_results": {"notes": ["Through its 1 I and 3 Br, Cu shares corners with 4 Ga. Through its 1 I and 3 Br, Ga shares corners with 4 Cu.", "The formation energy is relative to fcc Cu, α-Ga, solid I₂ and solid Br₂.", "No moments survive from a start with parallel spins.", "The band gap is direct, at Γ."], "on_the_method": {"known_error": "On compounds with a large volume per atom in our tests, it missed measured formation enthalpies by 0.06 eV per atom and volumes by 1.7% on average. Its competing phases and elements may have used any of our builds. Put on one zero, their energies agreed within 0.13 meV per atom in nine of ten, but about one magnetic run in fifty ended in another state."}}, "run_times": {"relaxation_and_ground_state": ["The learned potential PET-MAD, first guess at the structure, which DFT may not use (6 atoms): 22 s on 4 vCPUs (Intel Xeon).", "r²SCAN+rVV10 single point, 2 runs (6 atoms): 12 s (45 k-points) and 34 s (4×4×4 k-mesh, spin-polarised) on 4 vCPUs (Intel Xeon).", "r²SCAN+rVV10 single point (6 atoms, 280 k-points): 12 s on 16 vCPUs (Intel Xeon).", "r²SCAN+rVV10 relaxation (6 atoms, 4×4×4 k-mesh, 7 steps): 15 s on 16 vCPUs (Intel Xeon).", "r²SCAN+rVV10 single point with band energies (6 atoms, 4×4×4 k-mesh, bands at 196 k-points): 6 s on 16 vCPUs (AMD EPYC).", "r²SCAN+rVV10 single point with band energies (6 atoms, 4×4×4 k-mesh, bands at 7 k-points): 23 s on 4 vCPUs (Intel Xeon).", "r²SCAN+rVV10+SOC single point with band energies (6 atoms, 45 k-points, bands at 12 k-points): 10 s on 16 vCPUs (AMD EPYC).", "Together these used 18 vCPU-minutes."]}}